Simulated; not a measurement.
{"formula": "Y8InAl2", "space_group": "Immm", "property": "altermagnetism and spin splitting", "method": {"name": "r²SCAN", "program": "dft", "known_error": "Its classing of a given order agreed with a second analysis for all 137 antiferromagnets in our tests, so it is as sure as the calculated order and structure."}, "notes": ["The remaining notes are on the crystal's structure and ground state.", "r²SCAN can give a metal moments that are too large, or that the real one lacks, and can choose the wrong order."], "structure": {"cell": {"a": 5.006, "b": 8.286, "c": 15.144}, "sites": [["Y", "4g", 0, 0.3043, 0], ["Y", "4i", 0, 0, 0.1501], ["Y", "8l", 0, 0.2155, 0.3427], ["In", "2b", 0, 0.5, 0.5], ["Al", "4j", 0.5, 0, 0.3067]], "relaxed_in": "r²SCAN", "starting_structure": "a calculated one from the Alexandria database"}, "values": {"is_altermagnet": false, "largest_spin_moment_within_a_sphere_μB": 0.4}, "ground_state": {"method": "r²SCAN", "program": "dft", "energy_above_hull_meV_per_atom": 93, "magnetic_order": "antiferromagnetic"}, "notes_on_the_results": {"notes": ["In the calculated order, spins are parallel out to 3.40 Å, and opposed in all of the Y2–Y3 pairs at 3.42 Å and in none at 3.44 Å. An element's sites are numbered as they come in the structure. The real crystal's pattern can be another.", "It isn't an altermagnet, since a translation takes one spin's atoms to the other's, which makes the two spins' bands the same at every k-point. None of the orders that were searched is one."]}}